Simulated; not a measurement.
{"fragment": "(CH3)2NNH2", "formula": "C2H8N2", "covered_by": "CO*, 10 in the cell, or 9.8 a nm²", "face": "Ru(0001)", "about": "Part of a network of reactions for the thermal atomic layer deposition of Ru on itself. The slab was cut from the crystal at rev-vdW-DF2's lattice (a = 2.711, c = 4.276 Å), and is 6.4 Å thick, with its lowest 50% of atoms held. In rev-vdW-DF2's tests of this slab with Cl, CO and an adatom, a finer k-mesh than the energies' moved an energy of adsorption by up to 0.01 eV (0.5%), a wider cell (where the site was the same) by 0.01 eV (0.6%), and more held layers by 0.07 eV (3.3%), where the percentages are of those energies' mean size.", "method": "Plane-wave PAW DFT in our DFT code. rev-vdW-DF2 made the structures and vibrations, from starts that learned potentials proposed, and r²SCAN+rVV10, optB88-vdW and RPBE are single points on those structures. optB88-vdW is close kin to rev-vdW-DF2, so their agreement shows little. RPBE has no dispersion, so it binds large fragments too weakly, to the slab and to each other. A star marks what is adsorbed. Energies are electronic, with no zero-point energy unless they say so. PET-MAD ran with D3 dispersion. The slab is Ru64, with its lowest 32 atoms held, in a cell of 1.02 nm² by 25 Å, with a dipole correction. Its k-mesh is 2×2 shifted for structures and 3×3 shifted for energies, which are extrapolated from a Gaussian smearing of 0.2 eV. Each energy had a search for lower electronic states. rev-vdW-DF2's also tested for a magnet, and the other methods have spin only where it found one. In a bond or a structure the slab's atoms are marked (s) and the layer's (l), and z is from the slab's highest atom under the layer alone. Atoms count as bonded within 1.22 times the sum of their covalent radii plus 0.1 Å, and hollows of different stacking aren't told apart. Wavenumbers are with the slab held still, so by the reduced mass the stretch of a bond to one of its atoms is too low, by up to about half where that atom is much the lighter. The layer is held still too, so the stretch of a heavy atom's bond to one of its light atoms can be several times too low. The layer's copies are spectators, and whatever the equation names is added to them. Every structure has that same count, which stay whole on the slab but are arranged anew, and its energy is taken against the layer alone, as its own search arranged it, which needn't be the lowest way. What is added can squeeze the spectators into the rest of a small cell, which can cost more than on a wide face at this coverage. Only a metal atom that is added, bare or in a complex, may bond to spectators, and not if one of its ligands is their like. Any other bond to one counts as another species, and so as another step. Whether such a layer would form, or last at a process's temperature, isn't tested here.", "the_layer_alone_in_rev-vdW-DF2": {"copies_by_their_bonds": {"C to 3 Ru": 7, "C to 1 Ru": 3}}, "known_errors": ["Against 9 binding energies of H, O and small molecules on Ru, Rh and Ir, derived from measurements, the mean absolute error was 0.33 eV (29% of the mean size) in rev-vdW-DF2, 0.49 (43%) in r²SCAN+rVV10, 0.33 (29%) in optB88-vdW and 0.29 (25%) in RPBE. In rev-vdW-DF2, all of them were too strong. RPBE's error is mostly that of NH₃ and two alkanes, which it binds too weakly or not at all. In rev-vdW-DF2, 7 differences between them of over 0.2 eV (0.61 on average) were 25% off, and 100% had the right sign. So rev-vdW-DF2 missed our pass mark (0.2 eV and 25%, with differences under 50% off and 85% right in sign). Trends between faces are barely tested. No measured case had a halogen, a precursor or a large ligand, or was on Mo or a compound.", "That check is of clean faces. Among spectators only two values were checked, water's binding among O on Ru and CO's barrier to burning among O on Rh (with 0.44 of a layer, against the measured 0.5), and the mean absolute error was 0.18 eV (20% of the mean size) in rev-vdW-DF2, 0.33 (37%) in r²SCAN+rVV10, 0.18 (21%) in optB88-vdW and 0.27 (30%) in RPBE. These are too few for a pass.", "A lower arrangement may exist. A fragment that is no step's reactant has seldom had such a start.", "Of 161 random states and tops on covered faces, a search twice as long from another seed found one lower by over 0.1 eV for 29 (18%), by 1.12 eV at most, and only a higher one for 25. It found one for 1 of the 2 that had none.", "In 14 random cases with no spin in the narrower cells, VASP's r²SCAN+rVV10 gave the saddles' heights over their two ends within 0.008 eV of this program's on average (1.0% of their mean size), and 0.04 eV at worst."], "search": "The learned potential PET-MAD relaxed 72 starts, and then 32 changes to the lowest. Another learned potential relaxed the lowest again. DFT relaxed 5 of the proposed structures.", "reaction": "(CH3)2NNH2(g) → (CH3)2NNH2*", "its_energy_eV": {"covered": {"rev-vdW-DF2": -1.54, "r²SCAN+rVV10": -1.77, "optB88-vdW": -1.43, "RPBE": 0.85, "range": "2.62 eV, 187% of their mean size (0.34 eV without RPBE)", "signs": "differ, but only by RPBE's"}, "clean": {"rev-vdW-DF2": -1.81, "r²SCAN+rVV10": -2.06, "optB88-vdW": -1.81, "RPBE": -0.49}}, "rise_from_the_clean_face_eV": {"rev-vdW-DF2": 0.26, "r²SCAN+rVV10": 0.3, "optB88-vdW": 0.37, "RPBE": 1.34, "range": "1.08 eV, 190% of their mean size (0.11 eV without RPBE)", "signs": "agree"}, "in_rev-vdW-DF2": {"bonded": "N to 1 Ru (×2)", "bonded_on_the_clean_face": "N to 1 Ru (×2)", "bonds_to_the_slab_Å": {"N5–Ru(s)": [2.42], "N10–Ru(s)": [2.17]}, "own_bonds_Å": {"C1–N5": 1.49, "N5–C6": 1.48, "N5–N10": 1.48}, "bader_charge_e": 0.4, "bader_charges_e": {"C1": 0.27, "N5": -0.66, "C6": 0.29, "N10": -0.71}, "work_function_eV": {"the_layer_alone": 6.91, "with_it": 6.08}, "wavenumbers_cm-1": "134 157 187 192 210 298 331 393 458 463 558 665 781 912 968 1065 1096 1140 1174 1216 1325 1377 1386 1413 1425 1446 1447 1565 2864 2937 2954 3065 3098 3138 3170 3268", "to_the_nearest_spectators_Å": ["H11–O(l) 1.94", "H7–O(l) 2.25", "H4–O(l) 2.25"], "structure_Å": "C1 0.00 0.00 3.31; H2 -0.09 0.57 4.25; H3 0.67 -0.85 3.45; H4 -0.98 -0.35 3.00; N5 0.59 0.88 2.26; C6 1.86 1.39 2.81; H7 2.50 0.54 3.05; H8 2.38 2.03 2.07; H9 1.68 2.00 3.71; N10 -0.31 2.03 2.04; H11 -1.24 1.78 2.44; H12 0.04 2.85 2.57; Ru(s) 0.79 0.11 -0.02; Ru(s) -0.50 2.35 -0.09; O(l) -2.93 0.84 2.54; O(l) 3.35 -1.50 2.62; O(l) -1.89 -2.40 2.73"}, "run_times": ["a search for a fragment's layers with the learned potential PET-MAD (104 atoms): 2,716 s on 16 vCPUs (AMD EPYC).", "anneals by molecular dynamics, and relaxations with a learned potential, and not DFT (84 atoms): 67 s on one shared H100.", "relaxations with a learned potential, and not DFT, 2 runs (84 to 96 atoms): 2 s each on one shared H100.", "rev-vdW-DF2 relaxation of a slab in our DFT code, 10 runs (84 to 96 atoms): 60 to 403 s each on 16 vCPUs (AMD EPYC, Intel Xeon).", "rev-vdW-DF2 single point on a slab in our DFT code, with a search for lower electronic states, 5 runs (84 to 96 atoms): 28 to 347 s each on 16 vCPUs (AMD EPYC).", "a search for a fragment's poses with the learned potential PET-MAD (76 atoms): 376 s on 16 vCPUs (AMD EPYC).", "a search for a fragment's poses among spectators with the learned potential PET-MAD (96 atoms): 373 s on 16 vCPUs (Intel Xeon).", "r²SCAN+rVV10 single point on a slab in our DFT code, with a search for lower electronic states, 2 runs (84 to 96 atoms): 152 to 264 s each on 16 vCPUs (AMD EPYC, Intel Xeon).", "optB88-vdW single point on a slab in our DFT code, with a search for lower electronic states, 2 runs (84 to 96 atoms): 103 to 328 s each on 16 vCPUs (AMD EPYC, Intel Xeon).", "RPBE single point on a slab in our DFT code, with a search for lower electronic states, 2 runs (84 to 96 atoms): 48 to 74 s each on 16 vCPUs (AMD EPYC, Intel Xeon).", "rev-vdW-DF2 force constants of an adsorbate by finite differences in our DFT code, 2 runs (96 atoms): 727 to 1,653 s each on 16 vCPUs (AMD EPYC, Intel Xeon)."]}